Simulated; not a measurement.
{"formula": "C14H9BrN4O", "space_group": "C2/m", "property": "electric field gradients and quadrupole couplings", "method": {"name": "r²SCAN+rVV10", "program": "dft", "known_error": "In our tests on 74 crystals, 83 quadrupole couplings of various elements lay typically 10% from the measured ones, and within 25% four times in five, though small ones can be far off."}, "notes": ["The gradients are for atoms at rest. Vzz is the tensor's principal value of largest size. A coupling is the size of eQVzz/h, for the isotope's tabulated quadrupole moment Q (Stone, IAEA, INDC(NDS)-0833, 2021). A site's number counts its element's sites in the structure's order.", "Our tests had no ²H, and no ¹⁴N in a molecule. Where water or a CH₃, NH₃ or NH₄ group turns, a measured coupling is an average, and can be far smaller.", "The remaining notes are on the crystal's structure and ground state.", "In a crystal of molecules, the gap in r²SCAN+rVV10 was typically 35 to 45% narrower than by G₀W₀ in our tests."], "caution": "Some of these results are doubtful; see the notes after them.", "values": {"sites": {"C1": {"Vzz_1e21_V_per_m2": 3.31, "asymmetry": 0.04}, "C2": {"Vzz_1e21_V_per_m2": 3.1, "asymmetry": 0.18}, "C3": {"Vzz_1e21_V_per_m2": 3.04, "asymmetry": 0.17}, "C4": {"Vzz_1e21_V_per_m2": 2.95, "asymmetry": 0.18}, "C5": {"Vzz_1e21_V_per_m2": 2.37, "asymmetry": 0.72}, "C6": {"Vzz_1e21_V_per_m2": 3.28, "asymmetry": 0.23}, "C7": {"Vzz_1e21_V_per_m2": 1.99, "asymmetry": 0.67}, "C8": {"Vzz_1e21_V_per_m2": 3.2, "asymmetry": 0.57}, "C9": {"Vzz_1e21_V_per_m2": -1.72, "asymmetry": 0.43}, "C10": {"Vzz_1e21_V_per_m2": -3.02, "asymmetry": 0.55}, "C11": {"Vzz_1e21_V_per_m2": 1.21, "asymmetry": 0.69}, "C12": {"Vzz_1e21_V_per_m2": -2.92, "asymmetry": 0.38}, "C13": {"Vzz_1e21_V_per_m2": 4.9, "asymmetry": 0.26}, "C14": {"Vzz_1e21_V_per_m2": 3.58, "asymmetry": 0.56}, "H1": {"Vzz_1e21_V_per_m2": 2.96, "asymmetry": 0.06, "isotope": "2H", "quadrupole_coupling_size_MHz": 0.205, "highest_NQR_line_MHz": 0.157}, "H2": {"Vzz_1e21_V_per_m2": 2.72, "asymmetry": 0.05, "isotope": "2H", "quadrupole_coupling_size_MHz": 0.188, "highest_NQR_line_MHz": 0.143}, "H3": {"Vzz_1e21_V_per_m2": 2.9, "asymmetry": 0.06, "isotope": "2H", "quadrupole_coupling_size_MHz": 0.2, "highest_NQR_line_MHz": 0.153}, "H4": {"Vzz_1e21_V_per_m2": 2.88, "asymmetry": 0.06, "isotope": "2H", "quadrupole_coupling_size_MHz": 0.199, "highest_NQR_line_MHz": 0.152}, "H5": {"Vzz_1e21_V_per_m2": 2.83, "asymmetry": 0.07, "isotope": "2H", "quadrupole_coupling_size_MHz": 0.195, "highest_NQR_line_MHz": 0.15}, "H6": {"Vzz_1e21_V_per_m2": 2.68, "asymmetry": 0.06, "isotope": "2H", "quadrupole_coupling_size_MHz": 0.185, "highest_NQR_line_MHz": 0.142}, "H7": {"Vzz_1e21_V_per_m2": 3.01, "asymmetry": 0.06, "isotope": "2H", "quadrupole_coupling_size_MHz": 0.208, "highest_NQR_line_MHz": 0.159}, "H8": {"Vzz_1e21_V_per_m2": 2.37, "asymmetry": 0.08, "isotope": "2H", "quadrupole_coupling_size_MHz": 0.164, "highest_NQR_line_MHz": 0.126}, "H9": {"Vzz_1e21_V_per_m2": 2.67, "asymmetry": 0.07, "isotope": "2H", "quadrupole_coupling_size_MHz": 0.185, "highest_NQR_line_MHz": 0.142}, "O": {"Vzz_1e21_V_per_m2": -17.9, "asymmetry": 0.23, "isotope": "17O", "quadrupole_coupling_size_MHz": 11.1, "highest_NQR_line_MHz": 3.29}, "N1": {"Vzz_1e21_V_per_m2": -9.29, "asymmetry": 0.85, "isotope": "14N", "quadrupole_coupling_size_MHz": 4.59, "highest_NQR_line_MHz": 4.41}, "N2": {"Vzz_1e21_V_per_m2": -9.31, "asymmetry": 0.13, "isotope": "14N", "quadrupole_coupling_size_MHz": 4.6, "highest_NQR_line_MHz": 3.6}, "N3": {"Vzz_1e21_V_per_m2": -5.76, "asymmetry": 0.53, "isotope": "14N", "quadrupole_coupling_size_MHz": 2.84, "highest_NQR_line_MHz": 2.51}, "N4": {"Vzz_1e21_V_per_m2": -9.06, "asymmetry": 0.11, "isotope": "14N", "quadrupole_coupling_size_MHz": 4.48, "highest_NQR_line_MHz": 3.48}, "Br": {"Vzz_1e21_V_per_m2": 77.3, "asymmetry": 0.1, "Vzz_axis": "towards a neighbouring C", "isotope": "79Br", "quadrupole_coupling_size_MHz": 577, "highest_NQR_line_MHz": 289}}}, "structure": {"cell": {"a": 15.066, "b": 6.282, "c": 13.146, "beta": 89.42}, "sites": [["C", "4i", 0.0006, 0, 0.1763], ["C", "4i", 0.0123, 0, 0.7184], ["C", "4i", 0.0722, 0, 0.8872], ["C", "4i", 0.0979, 0, 0.6781], ["C", "4i", 0.1591, 0, 0.8473], ["C", "4i", 0.1711, 0, 0.7418], ["C", "4i", 0.2338, 0, 0.9176], ["C", "4i", 0.2415, 0, 0.3259], ["C", "4i", 0.3037, 0, 0.1703], ["C", "4i", 0.3253, 0, 0.3681], ["C", "4i", 0.3287, 0, 0.9002], ["C", "4i", 0.364, 0, 0.9968], ["C", "4i", 0.3897, 0, 0.8142], ["C", "4i", 0.3982, 0, 0.3021], ["H", "4i", 0.0443, 0, 0.3316], ["H", "4i", 0.0677, 0, 0.1453], ["H", "4i", 0.0637, 0, 0.9691], ["H", "4i", 0.1084, 0, 0.5963], ["H", "4i", 0.1825, 0, 0.3739], ["H", "4i", 0.2377, 0, 0.7103], ["H", "4i", 0.4315, 0, 0.0227], ["H", "4i", 0.4599, 0, 0.8381], ["H", "4i", 0.4659, 0, 0.3297], ["O", "4i", 0.3727, 0, 0.7236], ["N", "4i", 0.2161, 0, 0.0169], ["N", "4i", 0.2297, 0, 0.2253], ["N", "4i", 0.2958, 0, 0.0635], ["N", "4i", 0.3871, 0, 0.2023], ["Br", "4i", 0.3418, 0, 0.5096]], "relaxed_in": "r²SCAN+rVV10", "starting_structure": "a measured one from the Crystallography Open Database"}, "ground_state": {"method": "r²SCAN+rVV10", "program": "dft", "energy_above_hull_meV_per_atom": 325, "magnetic_order": "none"}, "notes_on_the_results": {"notes": ["By Löwdin's projections, Br's p orbital along the axis of Vzz holds 1.15 electrons, and the two across it 1.94 each on average. These counts move charge from anions to cations, so they compare only between sites with like neighbours, and to about 0.03 electron. In our tests such counts followed large changes of a gradient, but not always those of about 10%.", "Where the asymmetry is near 1, Vzz's sign and axis say little."]}, "run_times": {"this_property": ["r²SCAN+rVV10 single point with electric field gradients (58 atoms, 72 k-points): 18 s on 16 vCPUs (AMD EPYC).", "r²SCAN+rVV10 single point (58 atoms, 72 k-points): 32 s on 16 vCPUs (AMD EPYC).", "Together these used 13 vCPU-minutes."]}}